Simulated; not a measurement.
{"formula": "BaCu2Si2O7", "space_group": "Pnma", "property": "refractive index and optical absorption", "method": {"name": "r²SCAN by independent particles, moved to HSE06's gap, without excitons, local fields, phonons or spin–orbit coupling", "program": "dft", "known_error": "We have no test on magnets, and in our tests on 54 other crystals with direct gaps over 1.2 eV, it missed the refractive index measured below the gap by 3% on average."}, "notes": ["The onsets share the error of HSE06's gap. In our tests on nine magnetic oxides of copper, HSE06's gap was always wider than the measured one, by 1.4 eV on average.", "Coordinates of k are in the reciprocal axes of the conventional cell.", "The remaining notes are on the crystal's structure and ground state.", "r²SCAN can choose the wrong magnetic order, or give one to a crystal that really has none."], "caution": "Some of these results are doubtful; see the notes after them.", "values": {"refractive_index_at_long_wavelengths": 1.76, "electronic_permittivity": 3.1, "refractive_index_at_589_nm": 1.79, "refractive_index_at_589_nm_by_polarisation": {"along a": 1.73, "along b": 1.78, "along c": 1.87}, "birefringence_at_long_wavelengths": 0.107, "birefringence_at_589_nm": 0.135, "abbe_number": 31, "onset_of_direct_absorption_at_1_per_μm_eV": 4.24, "onset_above_band_gap_eV": 0.0, "onset_of_direct_absorption_at_10_per_μm_eV": 4.27, "direct_absorption_at_589_nm_per_μm": 0, "efficiency_of_an_ideal_solar_cell_0.5_μm_thick_by_direct_absorption_percent": 0.0}, "structure": {"cell": {"a": 6.854, "b": 13.145, "c": 6.939}, "sites": [["Ba", "4c", 0.0109, 0.25, 0.0393], ["Cu", "8d", 0.2241, 0.5037, 0.7882], ["Si", "8d", 0.0001, 0.6341, 0.4774], ["O", "4c", 0.4044, 0.25, 0.9895], ["O", "8d", 0.0729, 0.1162, 0.7412], ["O", "8d", 0.1696, 0.1332, 0.3596], ["O", "8d", 0.1818, 0.5576, 0.5295]], "relaxed_in": "r²SCAN", "starting_structure": "a measured one from the Crystallography Open Database"}, "ground_state": {"method": "r²SCAN", "program": "dft", "energy_above_hull_meV_per_atom": 6, "magnetic_order": "antiferromagnetic"}, "notes_on_the_results": {"notes": ["Every transition is moved up by 2.39 eV, which makes the least direct gap 4.24 eV, as in HSE06. That is also its band gap.", "The transition across r²SCAN's least direct gap, at a point near k = (0.07, 0.11, 0.44), is weak: its Kane energy 2|p|²/m is 0.02 eV, as a mean over polarisations (0.00 along a, 0.02 along b and 0.03 along c). Several states lie at each end, and the Kane energy is summed over those at one end. No transition at that point up to 3.0 eV higher has a mean Kane energy of 1 eV. But absorption is strong just above that gap, so the transition across the least direct gap doesn't describe the edge.", "Up to 11 eV, the mean ε₂, smoothed, has peaks of 3.0 at 4.4 eV, 0.57 at 5.3 eV and 1.6 at 6.6 eV.", "The shift exceeds the gap that it corrects, so the strength of the absorption near the edge is uncertain. Where that absorption is strong, the index is uncertain too, even at long wavelengths. In a magnet one shift for all transitions is crude, and those within an ion's own shell, which colour many such crystals, are missing.", "The remaining notes are on the crystal's structure and ground state.", "Without a U, the gap in r²SCAN of a compound with moments on an open d shell can be several times too narrow."]}, "run_times": {"this_property": ["HSE06 single point with band energies (48 atoms, 18 k-points, bands at 4 k-points, spin-polarised): 12 min on 32 vCPUs (Intel Xeon).", "r²SCAN single point with independent-particle optics, 2 runs (48 atoms, 64 k-points, spin-polarised): 3.2 min (1 k-point for the optics, 87 empty bands) and 61 min (157 empty bands) on 16 vCPUs (AMD EPYC).", "Together these used 23 vCPU-hours."]}}